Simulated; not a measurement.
{"formula": "CoNi4Zn3", "space_group": "P4/mmm", "property": "orbital make-up of the electronic states", "method": {"name": "r²SCAN, with Löwdin's projections of the states", "program": "our DFT code", "known_error": "In our tests on 61 crystals, our DFT code and VASP agreed within 0.05 eV on a centre and 1 point on a share nine times in ten, but another choice of orbitals often changes a share by 10 to 60% of itself, and typically moves a centre by 0.1 eV, or by 0.3 for an early metal's d and 0.7 for a metal's p."}, "notes": ["Our DFT code projects the states on free atoms' orbitals, made orthogonal by Löwdin's method, and our own script averages over energy, so counts and shares are approximate.", "A shell's centre is the mean energy of the middle 80% of its filled states, over all its element's atoms, and its marks are the means around their 10% and 90% points. Its count includes its share of the bonds, so a formally empty shell has one too.", "In our tests against measurement (in arXiv:1505.05245 and arXiv:2007.11150), r²SCAN put the d states of Zn and Cd 1.6 to 3.2 eV too high.", "Energies are from the Fermi level, and states are counted down to −12 eV, or −17 for Zn 3d. A shell may have gaps between its marks, so its centre is a mean and needn't be a level. Weight in a distant band can pull a mark far out, and the centre too.", "Densities of states are of both spins, and are converged to about 5%, except beside narrow peaks and in dips. Those at the Fermi level are averaged over about 0.1 eV, so beside a steep edge they take in its tail.", "The rest of the states lies in shells that aren't named, such as most elements' outer s, or in no orbital, as between the atoms. Most metals' empty p shells aren't projected on, so their neighbours' counts and shares take in part of that weight.", "The remaining notes are on the crystal's structure and ground state.", "r²SCAN puts the magnetic metals Cr, Fe and Co too low in energy beside many of their compounds, so one that has been made can seem unstable, most of all where that element is among its competing phases.", "r²SCAN can give a metal moments that are too large, or that the real one lacks, and can choose the wrong order."], "caution": "The crystal's structure or ground state is in some doubt; see the notes after the results.", "values": {"filled_shells": {"Co 3d": {"electrons_per_atom": 7.7, "centre_eV": -3.13, "lower_mark_eV": -5.0, "upper_mark_eV": -0.9}, "Ni 3d": {"electrons_per_atom": 9.0, "centre_eV": -1.93, "lower_mark_eV": -3.7, "upper_mark_eV": -0.8}, "Zn 3d": {"electrons_per_atom": 10.0, "centre_eV": -7.5, "lower_mark_eV": -8.0, "upper_mark_eV": -6.8}}, "states_at_the_fermi_level_per_eV_per_atom": 0.47, "mean_states_per_eV_per_atom_in_ranges_from_the_fermi_level": {"−1.5 to 0 eV": 1.4, "−0.3 to 0 eV": 0.51, "0 to 0.3 eV": 0.63, "0 to 1.5 eV": 0.51}, "shares_at_the_fermi_level_percent": {"Ni 3d": 53, "Co 3d": 22, "Zn 3d": 1, "the rest": 24}, "states_at_the_fermi_level_per_eV_per_atom_of_its_element": {"Co 3d": 0.85, "Ni 3d": 0.5, "Zn 3d": 0.011}}, "structure": {"cell": {"a": 2.603, "c": 13.41}, "sites": [["Co", "1a", 0, 0, 0], ["Ni", "2h", 0.5, 0.5, 0.1196], ["Ni", "2h", 0.5, 0.5, 0.3746], ["Zn", "1b", 0, 0, 0.5], ["Zn", "2g", 0, 0, 0.2488]], "relaxed_in": "r²SCAN", "starting_structure": "a calculated one from the Alexandria database"}, "ground_state": {"method": "r²SCAN", "program": "our DFT code", "energy_above_hull_meV_per_atom": 33, "magnetic_order": "antiferromagnetic", "kind_of_order_is_decided_in_this_method": false}, "notes_on_the_results": {"notes": ["Within 1.5 eV of the Fermi level the density of states, per eV and atom and averaged over about 0.1 eV, is highest (2.52) at −1.05 eV. It stays above half of that from −2.78 to −0.78 eV, which reaches beyond those 1.5 eV. Within 1.5 eV of the Fermi level it is lowest (0.31) at the upper end of that range.", "The remaining notes are on the crystal's structure and ground state.", "The magnetic order is undecided, since the lowest states are too close to rank with confidence."]}, "run_times": {"this_property": ["Our DFT code, r²SCAN single point with density of states (16 atoms, 588 k-points, 1,875-point k-mesh for the density of states, spin-polarised): 61 s on 16 vCPUs (AMD EPYC)."]}}